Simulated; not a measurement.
{"formula": "K6OCl3", "space_group": "R-3c", "property": "orbital make-up of the electronic states", "method": {"name": "r²SCAN+rVV10, with Löwdin's projections of the states", "program": "our DFT code", "known_error": "In our tests on 61 crystals, our DFT code and VASP agreed within 0.05 eV on a centre and 1 point on a share nine times in ten, but another choice of orbitals often changes a share by 10 to 60% of itself, and typically moves a centre by 0.1 eV, or by 0.3 for an early metal's d and 0.7 for a metal's p."}, "notes": ["Our DFT code projects the states on free atoms' orbitals, made orthogonal by Löwdin's method, and our own script averages over energy, so counts and shares are approximate.", "A shell's centre is the mean energy of the middle 80% of its filled states, over all its element's atoms, and its marks are the means around their 10% and 90% points. Its count includes its share of the bonds, so a formally empty shell has one too.", "What a shell has below the lowest energy that is counted, as in the 2s bands of N, O and F, is left out, so its count can be short.", "Energies are from the valence-band top, and states are counted down to −12 eV, or −17 for K 3p. A shell may have gaps between its marks, so its centre is a mean and needn't be a level. Weight in a distant band can pull a mark far out, and the centre too.", "The shares of the highest filled and the lowest empty state are means over any states that are degenerate with them. Those within 0.3 eV can differ, since a flatter band nearby can outweigh that state.", "The remaining notes are on the crystal's structure and ground state.", "r²SCAN+rVV10 can choose the wrong magnetic order, or give one to a crystal that really has none."], "caution": "Some of these results are doubtful; see the notes after them.", "structure": {"cell": {"a": 12.031, "c": 14.658}, "sites": [["K", "36f", 0.027, 0.1841, 0.399], ["O", "6b", 0, 0, 0], ["Cl", "18e", 0.3742, 0, 0.25]], "relaxed_in": "r²SCAN+rVV10", "starting_structure": "a calculated one from the Alexandria database"}, "values": {"filled_shells": {"K 3p": {"electrons_per_atom": 5.9, "centre_eV": -15.43, "lower_mark_eV": -15.6, "upper_mark_eV": -15.1}, "O 2p": {"electrons_per_atom": 5.4, "centre_eV": -1.75, "lower_mark_eV": -1.8, "upper_mark_eV": -1.7}, "Cl 3p": {"electrons_per_atom": 5.8, "centre_eV": -5.38, "lower_mark_eV": -5.6, "upper_mark_eV": -5.2}}, "shares_within_0.3_eV_of_the_valence_band_top_percent": {"Cl 3p": 5, "O 2p": 4, "the rest": 92}, "shares_within_0.3_eV_of_the_conduction_band_bottom_percent": {"Cl 3p": 4, "O 2p": 2, "the rest": 94}, "shares_of_the_highest_filled_state_percent": {"Cl 3p": 6, "O 2p": 4, "the rest": 90}, "shares_of_the_lowest_empty_state_percent": {"Cl 3p": 4, "O 2p": 2, "the rest": 94}}, "ground_state": {"method": "r²SCAN+rVV10", "program": "our DFT code", "energy_above_hull_meV_per_atom": 30, "magnetic_order": "antiferromagnetic"}, "notes_on_the_results": {"notes": ["The highest energy at which K 3p holds most of the states is −14.65 eV, and the next band begins 8.95 eV above that.", "The rest of the states lies in shells that aren't named, such as most elements' outer s, or in no orbital, as between the atoms. At the valence-band top and conduction-band bottom it is so large that the named shells are a poor description. Most metals' empty p shells aren't projected on, so their neighbours' counts and shares take in part of that weight.", "The remaining notes are on the crystal's structure and ground state.", "Each spin is spread over several atoms or lies between them. The spin density's absolute value adds up to 0.90 μB per formula unit, and the moments within atomic spheres, without their signs, to 0.06. The state that counts as parallel spins has a net moment of 0.99 μB per formula unit."]}, "run_times": {"this_property": ["Our DFT code, r²SCAN+rVV10 single point with density of states (20 atoms, 4×4×4 k-mesh, 7×7×7 k-mesh for the density of states, spin-polarised): 2.5 min on 16 vCPUs (Intel Xeon)."]}}